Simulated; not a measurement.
{"formula": "Bi3Te2Se2", "space_group": "C2/m", "property": "optical response and colour of a metal", "method": {"name": "r²SCAN+rVV10", "program": "dft", "known_error": "In our tests on 21 metals, its reflectance near 633 nm missed the measured one by 4 percentage points in the median, but by 19 to 28 in copper, TiN and AuAl₂, and in an earlier test by 38 in VN."}, "notes": ["The spectrum is that of independent particles, without local fields or spin–orbit coupling. The free electrons' damping isn't calculated, but taken as 0.1 eV. The transitions between bands are smeared by 0.1 eV, and their lifetimes, which would smooth peaks and dips, are left out.", "A reflectance is a flat surface's at normal incidence, and the colour is that of its mirror reflection in daylight. They and ε are means over polarisations. The film is free-standing and has that mean ε, and the sunlight is AM1.5G. The sphere is far smaller than the wavelength, and a value for a range is a mean over photon energy.", "The lowest plasmon is taken as the first energy at which ε₁ rises through zero with an ε₂ under 2, or under 5 if that zero is sharp. The strongest peak of energy loss can lie far higher. Over 8 eV ε₁ often grazes zero, so the plasmon can be many eV wide, and another zero could have counted. Its energy hasn't been tested against measurement."], "caution": "The crystal's structure or ground state is in some doubt; see the notes after the results.", "values": {"unscreened_plasma_energy_of_free_electrons_eV": 2.77, "least_unscreened_plasma_energy_over_polarisations_eV": 1.56, "polarisation_of_plasmon_and_onset": "in the direction in which the crystal conducts best", "lowest_plasmon_eV": 15.47, "interband_onset_eV": null, "reflectance_percent": {"450 nm": 57, "550 nm": 56, "633 nm": 53, "650 nm": 52}, "permittivity_at_633_nm": {"ε1": 20, "ε2": 24}, "interband_ε2": {"0.5 eV": 14, "0.75 eV": 12, "1 eV": 8.2, "1.25 eV": 5.0, "1.5 eV": 8.9, "2 eV": 25, "3 eV": 22, "5 eV": 6.9}, "colour_CIELAB": {"L*": 79, "a*": -1, "b*": -1, "C*": 1}, "sunlight_absorbed_by_an_opaque_piece_percent": 51, "daylight_through_a_10_nm_film_percent": 15, "width_of_hyperbolic_range_eV": 0.02, "absorption_of_a_small_sphere_in_water_um2_per_um3": {"400 to 700 nm": 9.4, "700 to 1350 nm": 3.0}, "mean_interband_ε2_from_800_to_2500_nm": 8.9}, "structure": {"cell": {"a": 16.714, "b": 4.216, "c": 7.521, "beta": 114.92}, "sites": [["Bi", "2a", 0, 0, 0], ["Bi", "4i", 0.2548, 0, 0.2358], ["Te", "4i", 0.3823, 0, 0.7005], ["Se", "4i", 0.1398, 0, 0.8273]], "relaxed_in": "r²SCAN+rVV10", "starting_structure": "a calculated one from the Alexandria database"}, "ground_state": {"method": "r²SCAN+rVV10", "program": "dft", "energy_above_hull_meV_per_atom": 136, "magnetic_order": "none"}, "notes_on_the_results": {"notes": ["The free electrons' plasma energy is 2.77 eV (3.4 at 3° from a, 3.1 along b and 1.6 nearly perpendicular to the ab plane). The plasmon is given for light polarised in the direction in which the crystal conducts best. That polarisation's ε₁ first rises through zero at 0.85 eV, but with an ε₂ of 16 that is too damped to count as a plasmon. The lowest zero that is sharp, or has little loss, is the plasmon at 15.47 eV.", "Up to 8 eV, the mean ε₂ of the transitions between bands has a local peak of 28 at 2.2 eV. For light polarised in the direction in which the crystal conducts best, the ε₂ of the transitions between bands is already over 1 at 0.3 eV, the lowest energy that is looked at, so no onset is given. A clear window, in which it stays under 1 just above the plasmon, is looked for only where the plasmon lies under 5 eV.", "At 633 nm, depending on the polarisation, the reflectance runs from 51 to 55%, a contrast of 4 points.", "Between 0.5 and 5 eV, a small sphere of it in water absorbs with its most prominent peak at 0.98 eV, where its cross-section for each volume is 5.5 μm² per μm³ and ε is 2.0 + 8.9i for the polarisation that absorbs most. By 5 eV that cross-section has risen further, to 78. The sphere's plasmon needs ε₁ near −3.5 and a small ε₂.", "From 7.41 eV to 8 eV, the highest that is looked at, ε₁ is negative for one polarisation and positive for another, and that is the widest of several such stretches. But to count as hyperbolic it has to be larger in size than ε₂ in both, and no such range is 0.05 eV wide. Within that stretch it comes nearest at 7.99 eV, where ε is −0.61 + 2.4i at 46° from a and 0.23 + 2.9i at 21° from c.", "The remaining notes are on the crystal's structure and ground state.", "Spin–orbit coupling takes the ground state's density of states at the Fermi level from 0.36 to 0.52 per eV per atom. So large a change may come from a sharp peak, and is then unreliable."]}, "run_times": {"this_property": ["r²SCAN+rVV10 single point with independent-particle optics (7 atoms, 240 k-points, 60-point k-mesh for the optics, 120 bands, k·p interpolation between the k-points): 30 s on 16 vCPUs (AMD EPYC)."]}}